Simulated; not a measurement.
{"formula": "Sr2Pd4In3Sn", "space_group": "P-4m2", "property": "plasma frequency and Fermi velocity", "method": {"name": "r²SCAN", "program": "The DFT code and BoltzTraP2 26.3.1", "known_error": "In our tests on 28 metals, its plasma frequencies missed the measured ones by 13% in the median and were mostly too high, most of all in the magnets Fe and FeSn, at 1.7 and 2.6 times the measured."}, "notes": ["BoltzTraP2 interpolated the bands from 228 irreducible k-points. The sums over the Fermi surface are at 300 K, without spin–orbit coupling. The plasma frequency is Drude's, unscreened. All electrons are taken to have one mean free path λ, which isn't calculated. Correlations that make electrons heavier are left out."], "values": {"plasma_frequency_eV": 4.58, "rms_fermi_velocity_1e5_m_per_s": 6.54, "resistivity_times_mean_free_path_1e-16_ohm_m2": 15.9, "lowest_plasma_frequency_eV": 3.28, "highest_plasma_frequency_eV": 5.1, "resistivity_times_mean_free_path_along_best_axis_1e-16_ohm_m2": 12.9, "resistivity_times_mean_free_path_along_worst_axis_1e-16_ohm_m2": 30.3}, "structure": {"cell": {"a": 4.739, "c": 10.443}, "sites": [["Sr", "2g", 0, 0.5, 0.2387], ["Pd", "1a", 0, 0, 0], ["Pd", "1b", 0.5, 0.5, 0], ["Pd", "2g", 0, 0.5, 0.6256], ["In", "1c", 0.5, 0.5, 0.5], ["In", "2g", 0, 0.5, 0.8804], ["Sn", "1d", 0, 0, 0.5]], "relaxed_in": "r²SCAN", "starting_structure": "a calculated one from the Alexandria database"}, "ground_state": {"method": "r²SCAN", "program": "dft", "energy_above_hull_meV_per_atom": 27, "magnetic_order": "none"}, "notes_on_the_results": {"notes": ["The plasma frequency is 5.10 eV in the ab plane and 3.28 along c, with a root mean square of 4.58. On their own k-mesh, these sums have 0.44 states per eV and atom at the Fermi level.", "The resistivity times λ is 12.9 × 10⁻¹⁶ Ω m² in the ab plane and 30.3 along c, with a harmonic mean of 15.9."]}, "run_times": {"this_property": ["r²SCAN single point with band energies (10 atoms, 196 k-points, bands at 40 k-points): 28 s on 4 vCPUs (AMD EPYC).", "r²SCAN single point with band energies, 4 runs (10 atoms, 196 k-points): from 17 s (bands at 228 k-points) to 47 s (bands at 320 k-points) on 16 vCPUs, summing to 2.0 min.", "BoltzTraP2, band interpolation and Boltzmann transport, 3 runs (10 atoms, 8 bands): from 6 s (40 irreducible k-points) to 6 s (228 irreducible k-points) on 4 vCPUs (AMD EPYC), summing to 18 s.", "Together these used 36 vCPU-minutes."]}}